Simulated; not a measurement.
{"formula": "NbRh2Au", "space_group": "P4/mmm", "property": "Mössbauer parameters", "of": {"nucleus": "197Au"}, "method": {"name": "r²SCAN", "program": "dft", "known_error": "Those of linear gold(I) were 11 to 38% too small, and those of square-planar gold(III) up to 1.9 mm/s off, most of all where the measured one is near zero."}, "notes": ["Spin–orbit coupling is left out, which can move the gradients at and beside Au. In our tests it moved some heavy elements' by next to nothing, and Bi's in Bi₂Se₃ by over half.", "The line was fitted to shifts from −1.47 to +2.45 mm/s, so one outside that range may be further off."], "values": {"sites": {"Au": {"isomer_shift_mm_per_s": null, "quadrupole_splitting_mm_per_s": -0.7, "Vzz_1e21_V_per_m2": -6.59, "asymmetry": 0, "Vzz_axis": "along c"}}}, "structure": {"cell": {"a": 4.051, "c": 3.734}, "sites": [["Nb", "1a", 0, 0, 0], ["Rh", "2e", 0, 0.5, 0.5], ["Au", "1c", 0.5, 0.5, 0]], "relaxed_in": "r²SCAN", "starting_structure": "a calculated one from the Alexandria database"}, "ground_state": {"method": "r²SCAN", "program": "dft", "energy_above_hull_meV_per_atom": 48, "magnetic_order": "none"}, "notes_on_the_results": {"notes": ["The parameters are for atoms at rest. Velocities are for the γ ray of 77.3 keV. The splitting has the sign of eQVzz, for the ground level's tabulated quadrupole moment Q of +547 mb (Stone, IAEA, INDC(NDS)-0833, 2021).", "At Au the isomer shift comes out as +3.12 mm/s.", "By Löwdin's projections in the DFT code, Au's d orbitals hold 9.52 electrons, and dxy + dx²−y² − (dxz + dyz)/2 − dz² is −0.06, with z along the axis of Vzz. These counts move charge from anions to cations, so they compare only between sites with like neighbours, and to about 0.03 electron. A positive imbalance makes Vzz more positive, but uneven p orbitals, which aren't counted, often outweigh it.", "The isomer shift is against a source in Pt, from the density at the nucleus by a straight line that is fitted to the measured shifts of 12 sites. It misses those by nearly a fifth of their range, so the shift isn't given as a value."]}, "run_times": {"this_property": ["r²SCAN single point with electric field gradients (4 atoms, 16,000 k-points): 71 s on 4 vCPUs (Intel Xeon).", "r²SCAN single point with electric field gradients on a coarser k-mesh as a check (4 atoms, 6,000 k-points): 31 s on 4 vCPUs (Intel Xeon).", "r²SCAN single point (4 atoms, 3,328 k-points): 28 s on 4 vCPUs (Intel Xeon).", "Together these used 8.7 vCPU-minutes."]}}